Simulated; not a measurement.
{"formula": "PaFeSi", "space_group": "Cmcm", "property": "relaxed structure and formation energy", "method": {"name": "r²SCAN", "program": "dft", "known_error": "On compounds of Pa to Cm in our tests, with or without rVV10, it missed over 50 measured formation enthalpies by 0.07 to 0.08 eV per atom and 147 volumes by 2.2% on average. Its competing phases and elements may have used any of our builds. Put on one zero, their energies agreed within 0.13 meV per atom in nine of ten, but about one magnetic run in fifty ended in another state."}, "notes": ["A learned potential took the relaxation's first steps, and DFT finished it. No distortion of lower symmetry was looked for, except any that an order of spins or orbitals brings, so the crystal may be unstable against one.", "The values with spin–orbit coupling rest on a further run, with no atom moved. All the others leave it out. With Pa to Cm we haven't tested the coupling's effect on the formation energy against measurement, and it can differ much between functionals and between programs.", "The hull is built from a list of measured and predicted phases of these elements, in the same method. Most of those were relaxed by a learned potential and then loosely by DFT, which in a few left the potential's cell as it was.", "In our tests the cohesive energies of 22 transition metals missed by 0.4 eV per atom on average, and a compound carries its elements' errors in proportion.", "In our tests the cohesive energies of Th to Cm missed by up to 1 eV per atom.", "The states at the Fermi level are averaged over about 0.1 eV.", "Few compounds of Pa have been made, so a missing competing phase is likelier than usual.", "r²SCAN puts the magnetic metals Cr, Fe and Co too low in energy beside many of their compounds, so one that has been made can seem unstable, most of all where that element is among its competing phases. In our tests, the formation energies of CoSb, Co₂P, Zr₂Co, HfCo₂, FeGe, FeSi and Cr₃Si lay about 0.1 to 0.2 eV per atom above measured ones, but those of Pt's alloys with Cr or Fe (CrPt₃, FePt, FePt₃ and Fe₃Pt) lay about as far below.", "Protactinium has no stable isotope, so this crystal is radioactive.", "DFT can miss strong correlation in the 5f bands of protactinium, so the real states at the Fermi level may be quite different."], "values": {"formation_energy_eV_per_atom": -0.47, "energy_above_hull_meV_per_atom": 0, "cohesive_energy_eV_per_atom": 5.71, "band_gap_eV": 0.0, "states_at_fermi_level_per_eV_per_atom": 0.66, "unenhanced_sommerfeld_coefficient_mJ_per_K2_per_mol_of_atoms": 1.56, "density_g_per_cm3": 10.14, "volume_Å3_per_atom": 17.2, "magnetic_order": "none", "formation_energy_with_spin_orbit_eV_per_atom": -0.487, "band_gap_with_spin_orbit_eV": 0.0, "states_at_fermi_level_with_spin_orbit_per_eV_per_atom": 0.68, "dimensions_of_bonding": 3, "is_polar": false, "nearest_neighbours_Å": {"Fe–Si": 2.34, "Pa–Fe": 2.42}, "neighbours": {"Pa": "6 Fe (2 at 2.42 and 4 at 3.29 Å, the nearest two 180° apart) and 6 Si (4 at 2.97 and 2 at 3.04 Å)", "Fe": "3 Si (2 at 2.34 and 1 at 2.36 Å) and 6 Pa (2 at 2.42 and 4 at 3.29 Å)", "Si": "3 Fe (2 at 2.34 and 1 at 2.36 Å) and 6 Pa (4 at 2.97 and 2 at 3.04 Å)"}, "shortest_distances_of_other_pairs_Å": {"Pa–Pa": 3.71, "Fe–Fe": 3.85, "Si–Si": 3.85}, "lowest_mixture_of_other_formulas": [{"formula": "PaFe2Si2", "space_group": "I4/mmm", "share_of_atoms": 0.476, "formation_energy_eV_per_atom": -0.509, "structure_is_by_analogy": true}, {"formula": "Pa2Fe3Si", "space_group": "P6_3/mmc", "share_of_atoms": 0.286, "formation_energy_eV_per_atom": -0.285, "structure_is_by_analogy": true}, {"formula": "Pa3Si2", "space_group": "P4/mbm", "share_of_atoms": 0.238, "formation_energy_eV_per_atom": -0.492, "structure_is_by_analogy": true}], "energy_above_that_mixture_meV_per_atom": -29}, "structure": {"cell": {"a": 4.4, "b": 6.325, "c": 7.414}, "sites": [["Pa", "4a", 0, 0, 0], ["Fe", "4c", 0, 0.2461, 0.25], ["Si", "4c", 0, 0.6195, 0.25]], "relaxed_in": "r²SCAN", "before_relaxation": {"source": "a calculated one from the Alexandria database", "space_group": "Cmcm", "cell": {"a": 4.401, "b": 6.384, "c": 7.417}, "sites": [["Pa", "4a", 0, 0, 0], ["Fe", "4c", 0, 0.2543, 0.25], ["Si", "4c", 0, 0.6256, 0.25]]}}, "notes_on_the_results": {"notes": ["The formation energy is relative to tetragonal Pa, ferromagnetic bcc Fe and diamond Si.", "Another structure of this formula, one built by analogy with a form of UFeSi, in space group Pnma, is level with the crystal, and its volume is about 4% smaller.", "No lower state came from starting with parallel or opposed spins."]}, "run_times": {"relaxation_and_ground_state": ["The learned potential PET-OMat, first guess at the structure, which DFT may not use (6 atoms): 8 s on 4 vCPUs (AMD EPYC).", "r²SCAN single point, 13 runs: from 9 s (6 atoms, 108 k-points, spin-polarised) to 70 s (12 atoms, 144 k-points, spin-polarised, light settings) on 4 vCPUs, summing to 4.7 min.", "r²SCAN single point, 5 runs (spin-polarised, light settings): from 14 s (12 atoms, 192 k-points) to 32 s (24 atoms, 72 k-points) on 16 vCPUs (Intel Xeon), summing to 96 s.", "r²SCAN relaxation (6 atoms, 400 k-points, 6 steps): 19 s on 4 vCPUs (AMD EPYC).", "r²SCAN relaxation, 2 runs (6 atoms, 405 k-points, spin-polarised, 7 steps): 20 to 31 s each on 16 vCPUs (Intel Xeon).", "r²SCAN single point, 2 runs (spin-polarised, light settings): 4.4 min (12 atoms, 144 k-points) and 4.7 min (6 atoms, 288 k-points) on 4 vCPUs (Intel Xeon).", "r²SCAN single point with band energies (6 atoms, 500 k-points, bands at 344 k-points): 12 s on 16 vCPUs (Intel Xeon).", "r²SCAN single point with density of states (6 atoms, 180 k-points, 1,440-point k-mesh for the density of states): 16 s on 4 vCPUs (Intel Xeon).", "r²SCAN+SOC single point with density of states (6 atoms, 180 k-points, 1,440-point k-mesh for the density of states): 23 s on 16 vCPUs (Intel Xeon).", "Together these used 1.8 vCPU-hours."]}}